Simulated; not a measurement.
{"material": "amorphous In₃₈Ga₃₃Zn₂₉ oxide", "nominal_atomic_percent": {"Ga": 14.01, "In": 16.14, "O": 57.54, "Zn": 12.31}, "how_its_cells_were_made": "The learned potential PET-MAD-S 1.6 cooled 6 melts of about 99 atoms (starting temperature 3100 to 3400 K) at 68 to 75 K/ps, with its pressure corrected to DFT's, to 45% of their starting temperature, and then to 300 K in a few ps. VASP, in r²SCAN+rVV10 without spin, then relaxed each glass's atoms and volume at 0 K. Springs kept the hot anions from pairing. So fast a quench leaves more disorder than a real glass has, and the composition may really crystallise or unmix.", "cell": "Number 1 of 6. One cell's values scatter about the glass's.", "atoms_in_the_cell": {"Ga": 14, "In": 16, "O": 57, "Zn": 12}, "structure": {"method": "A learned potential's quench, last relaxed in r²SCAN+rVV10 by our DFT code.", "cubic_cell_side_angstrom": 10.758, "positions_angstrom": {"Ga": [[2.44, 9.72, 2.56], [9.74, 6.41, 9.63], [10.44, 2.45, 3.34], [6.48, 2.34, 8.67], [9.15, 10.54, 9.04], [0.28, 7.6, 4.26], [8.33, 3.71, 6.71], [1.18, 10.58, 4.84], [6.7, 8.16, 9.05], [10.03, 2.94, 9.16], [5.61, 7.94, 6.24], [9.91, 1.3, 6.29], [3.77, 8.06, 8.92], [4.09, 3.42, 9.65]], "In": [[8.26, 8.47, 0.89], [8.59, 7.13, 6.63], [7.16, 5.08, 10.07], [2.08, 0.86, 8.49], [2.42, 4.61, 3.36], [7.36, 2.87, 3.88], [4.94, 0.3, 10.67], [5.69, 10.05, 3.38], [4.9, 7.63, 1.16], [1.53, 5.39, 8.58], [0.13, 0.54, 0.47], [5.62, 5.46, 4.55], [9.65, 5.26, 2.02], [7.21, 10.66, 6.19], [5.01, 2.69, 6.14], [1.13, 8.55, 7.41]], "O": [[10.38, 8.04, 6.0], [7.85, 3.6, 8.57], [6.43, 4.49, 2.93], [1.03, 5.0, 1.69], [0.47, 2.1, 1.74], [1.09, 3.22, 4.39], [6.69, 4.02, 5.75], [4.39, 6.91, 5.31], [3.6, 1.62, 9.81], [9.53, 10.0, 1.44], [0.95, 2.17, 9.74], [4.03, 8.86, 2.61], [0.89, 9.16, 3.5], [6.69, 8.41, 2.27], [9.52, 7.02, 3.37], [5.12, 0.6, 1.9], [5.12, 9.11, 10.04], [7.21, 8.7, 7.19], [2.62, 6.98, 7.71], [5.07, 3.52, 8.12], [3.29, 3.18, 2.01], [6.53, 1.56, 10.3], [7.71, 9.91, 4.27], [9.47, 6.83, 0.61], [8.29, 2.02, 5.64], [10.04, 2.85, 7.32], [0.19, 10.14, 9.33], [2.63, 4.46, 10.09], [6.11, 1.17, 7.34], [1.72, 4.47, 6.77], [0.94, 0.85, 6.57], [9.2, 1.43, 10.0], [2.65, 9.55, 8.64], [2.71, 0.38, 3.83], [3.87, 4.19, 4.91], [10.49, 4.73, 9.44], [3.92, 5.93, 2.11], [5.31, 9.67, 5.5], [5.41, 4.18, 10.68], [9.05, 10.71, 7.24], [5.56, 1.61, 4.34], [0.45, 7.37, 9.11], [2.17, 9.36, 5.84], [7.0, 7.0, 5.21], [5.26, 7.41, 8.05], [3.04, 7.48, 10.58], [8.44, 1.73, 2.52], [9.32, 5.23, 6.34], [3.35, 1.51, 6.72], [9.42, 3.98, 3.67], [6.56, 7.02, 10.68], [8.16, 6.6, 8.68], [7.99, 9.34, 9.77], [1.88, 10.13, 0.87], [10.37, 0.8, 4.38], [1.37, 6.13, 4.55], [8.48, 4.12, 0.62]], "Zn": [[7.96, 2.2, 0.71], [7.9, 7.95, 3.78], [1.67, 3.19, 0.67], [4.95, 4.25, 1.74], [1.92, 2.66, 6.06], [9.02, 10.71, 3.12], [4.01, 1.74, 3.06], [2.46, 5.91, 0.75], [1.45, 8.78, 10.3], [3.67, 10.56, 5.86], [0.1, 4.73, 5.36], [2.91, 5.93, 5.99]]}}, "density": {"method": "The volume that VASP's r²SCAN+rVV10 gave after the learned potential's quench.", "known_error": "It was 4% from the measured density (root mean square) in 45 oxide glasses and dense films.", "g_per_cm3": 6.02}, "thermal_conductivity": {"method": "Calculated by the harmonic theory of Allen and Feldman, in r²SCAN+rVV10 without spin, by our plane-wave PAW DFT code. That relaxed the cell's atoms again at its volume, to 0.003 eV/Å, and found its force constants by perturbation theory, at 500 eV and Γ. They were interpolated to 4×4×4 wavevectors, with the long-ranged forces of the Born charges. A mode's diffusivity sums its couplings to the others by the heat flux, and we gave that sum's delta function a Gaussian's standard deviation of 1 meV, which is four spacings of the lower half of the modes. The modes have Bose–Einstein statistics, and the structure is frozen at every temperature. Anharmonicity, the long free paths of sound waves, any electrons' heat and a film's interfaces are left out.", "known_error": "It usually reads low, and it failed its check on films. For about 55 bulk oxide glasses at room temperature, it gave a median 0.8 of the measured value, and 0.65 to 1.1 for eight in ten. About a quarter of those were measured as diffusivities, which we multiplied by our own heat capacities. For 19 oxide and nitride films the median was 0.8 too, but that range was 0.5 to 1.6, and it predicted the changes between one laboratory's films no better than assuming none. In–Zn and In–Ga–Zn oxides read 0.45 to 0.75, and no oxide of Hf or Zr could be checked. Other temperatures are nearly unchecked, and the cold values can be much lower still, as Si₃N₄'s was at 100 K.", "at_300_k_w_per_m_k": 0.792, "along_x_y_and_z_at_300_k_w_per_m_k": [0.821, 0.749, 0.805], "by_temperature_w_per_m_k": {"100 K": 0.456, "150 K": 0.593, "200 K": 0.685, "250 K": 0.748, "300 K": 0.792, "400 K": 0.845, "500 K": 0.873, "600 K": 0.89}}, "dielectric_response": {"method": "Perturbation theory in r²SCAN+rVV10 by our DFT code, on a shifted 2×2×2 mesh, with the ions' part from the harmonic modes at Γ. One soft mode can dominate that part in a cell.", "known_error": "These weren't themselves checked against measurements. In 356 oxide cells both constants were a median 2% above those of a method in VASP, whose static constant erred by about 25% against measured oxides. That one was 1.6 to 1.8 times too high for five of nine films with much La or Zr, and only 0.4 to 0.6 of the four highest measured constants, those of Nb₂O₅, SrTa₂O₆, LaLuO₃ and a bismuth borate.", "electronic_dielectric_constant": 4.12, "static_dielectric_constant": 14.2, "mean_born_charges_e": {"Ga": 2.93, "In": 3.23, "O": -2.07, "Zn": 2.11}}, "run_times": ["r²SCAN+rVV10 relaxation, perturbation theory with a field and Allen–Feldman sums in our DFT code (99 atoms): 641 s on 16 vCPUs (AMD EPYC)."]}